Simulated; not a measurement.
{"formula": "NbPt7", "space_group": "C2/m", "property": "Bader charges", "method": {"name": "r²SCAN, with Bader's analysis of the density", "program": "our DFT code", "known_error": "In our tests on over 100 crystals, our DFT code's and VASP's mean charges of an element differed by 0.01 e in the median, and by about 0.3 e at most, in perchlorates, where our DFT code's match a calculation with all the electrons."}, "notes": ["Sites are numbered by element in the order of the structure's list, and are given only where an element's atoms differ by 0.05 e or more.", "A Bader charge is not an oxidation state: in a salt it's usually smaller, and in an alloy it also counts how the atoms share the space.", "Our own script averages the atoms' charges, and gives any maximum of the density on a bond between two like atoms of a non-metal or metalloid to those atoms.", "Electrons between the atoms, as in an electride, count as an atom's unless the density has a maximum there.", "The values leave out spin–orbit coupling."], "structure": {"cell": {"a": 8.905, "b": 3.916, "c": 7.956, "beta": 116.86}, "sites": [["Nb", "2a", 0, 0, 0], ["Pt", "2c", 0, 0, 0.5], ["Pt", "4i", 0.2502, 0, 0.8758], ["Pt", "4i", 0.2532, 0, 0.374], ["Pt", "4i", 0.4974, 0, 0.7581]], "relaxed_in": "r²SCAN", "starting_structure": "a calculated one from the Alexandria database"}, "values": {"mean_charges_e": {"Nb": 1.75, "Pt": -0.25}, "charges_of_unlike_sites_e": {"Pt1": -0.06, "Pt2": -0.38, "Pt3": -0.16, "Pt4": -0.31}, "mean_basin_volumes_Å3": {"Nb": 11.3, "Pt": 16.1}}, "ground_state": {"method": "r²SCAN", "program": "our DFT code", "energy_above_hull_meV_per_atom": 32, "magnetic_order": "none"}, "run_times": {"this_property": ["Our DFT code, r²SCAN single point with Bader charges (8 atoms, 800 k-points): 11 s on 16 vCPUs (AMD EPYC)."]}}